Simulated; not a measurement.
{"material": "P4₂/n Ag₄SiO₄(110) on P2₁2₁2₁ ZnO₂H₂(001)", "family": "junctions of semiconductors and insulators", "design": {"substrate": "ZnO2H2", "film": "Ag4SiO4", "fit": 1}, "method": "One abrupt interface between two stoichiometric slabs in vacuum, at 0 K, with the film strained to the substrate. Indices are on the axes of each space group's standard setting. Each crystal was relaxed beforehand in r²SCAN+rVV10 in VASP. The learned potential PET-MAD ranked its faces and endings, and with D3 chose the arrangement, and but for magnetic metals and some other magnets set the film's thinning and inner displacements and each slab's far face, which DFT holds as they are. r²SCAN+rVV10 in our DFT code (PAW, 480 eV, dipole correction) relaxed up to 6 Å on each side of the interface, and the same atoms of each slab alone, for up to three pairs of endings. The values are those of the pair with the highest work of separation less the cost of its two cuts, which is the potential's less what the bare slabs gain in DFT. Band edges are those of the unstrained bulk crystals in HSE06, plus any spin–orbit shift from r²SCAN in VASP, lined up by the atoms' potentials in each slab's middle, and followed to the interface along any field there.", "check_against_measurements": {"summary": "The valence offsets were compared with published measurements on 103 pairs, whatever face was measured, and the conduction offsets on 40, many of them derived from measured gaps. They were 0.91 and 0.93 eV off (root mean square). Half of the valence offsets were within 0.38 eV, but 19 missed by over 1 eV, and the worst by 3.9 eV. Sorted afterwards, those with a face that is said to be made neutral by a partly filled plane, or with a warning of a field, did no better than predicting no change, and those with a gap of over 6 eV were about 1.2 eV off. The work and the dipole are unchecked. About a fifth of the library was added after this comparison: most of its magnets, ordered alloys and semimetals, every crystal of over 24 atoms, and those with Pr, Nd or a noble gas.", "properties": {"valence offset": {"bar": "missed, with a mean error in a change of 0.92 eV, against a bar of 0.35 and 1.76 for predicting no change", "least_change_taken_as_resolved": "0.95 eV"}, "conduction offset": {"bar": "missed, with a mean error in a change of 0.70 eV, against a bar of 0.35 and 1.42 for predicting no change", "least_change_taken_as_resolved": "0.95 eV"}}}, "warnings": ["Nothing tests how far the two crystals would react in time, or whether this interface could be grown. Other faces, endings or oxygen contents can give very different values."], "caution": "Some of these results are doubtful; see the notes after them.", "substrate": {"formula": "ZnO2H2", "space_group": "P2_12_12_1", "lattice_lengths_A": [4.765, 5.058, 8.44], "face": "(001)", "cells_in_the_ending": 1, "outer_planes_before_relaxing": "O, ZnH at 0.5 Å, H at 0.7 Å, O at 1.2 Å", "on_the_relaxed_bare_face": "each element's outermost atom lies at a depth of 0.0 Å for O, 0.3 Å for H and 0.8 Å for Zn", "hse06_gap_eV": 4.92, "r2scan_rvv10_gap_without_spin_orbit_coupling_eV": 3.35, "spin_orbit_coupling_included": true, "bare_ionisation_energy_eV": 8.44, "bare_electron_affinity_eV": 3.52}, "film": {"formula": "Ag4SiO4", "space_group": "P4_2/n", "lattice_lengths_A": [7.396, 7.396, 4.676], "face": "(110)", "cells_in_the_ending": 1, "outer_planes_before_relaxing": "Ag₂, Ag₂O₂ at 1.1 Å, O₂ at 1.7 Å, Si₂ at 2.3 Å", "on_the_relaxed_bare_face": "each element's outermost atom lies at a depth of 0.0 Å for Ag, 0.4 Å for O and 1.7 Å for Si", "note": "The lattice lengths are the unstrained crystal's, and the bare levels the strained film's.", "hse06_gap_eV": 1.8, "r2scan_rvv10_gap_without_spin_orbit_coupling_eV": 0.93, "spin_orbit_coupling_included": true, "bare_ionisation_energy_eV": 5.49, "bare_electron_affinity_eV": 3.69}, "fit": "1 cell of Ag₄SiO₄(110) on 2 of ZnO₂H₂(001), with [001] along [100], in 48.2 Å² and 190 atoms; the film is strained by +1.9% and −3.3% in the plane and +1.2% along its normal", "values": {"valence_offset_eV": 1.86, "conduction_offset_eV": -1.27, "work_of_separation_J_per_m2": 1.06, "shortest_distance_across_A": 2.0, "interface_dipole_eV": -1.1, "alignment": "straddling (type I), with the lower conduction edge in Ag₄SiO₄ and the higher valence edge in Ag₄SiO₄"}, "standard_errors": {}, "definitions": {"valence_offset_eV": "The film's valence edge less the substrate's.", "conduction_offset_eV": "The film's conduction edge less the substrate's.", "work_of_separation_J_per_m2": "The energy to part the interface into two relaxed slabs, with the film still strained.", "shortest_distance_across_A": "The shortest distance between an atom of the substrate and one of the film.", "interface_dipole_eV": "How far joining raises the film's levels against the substrate's, from where a common vacuum level puts them."}, "search": ["the learned potential PET-MAD, with D3's dispersion, relaxed 32 placings, and has a work of separation of 1.01 J/m² for this one", "ZnO₂H₂ ends, before relaxing and in one cell of its face, in O, ZnH at 0.5 Å, H at 0.7 Å, O at 1.2 Å", "Ag₄SiO₄ ends, before relaxing and in one cell of its face, in Ag₂, Ag₂O₂ at 1.1 Å, O₂ at 1.7 Å, Si₂ at 2.3 Å"], "other_endings": [], "bonding": "shortest distance across 2.00 Å (O–Zn, the film's atom first); contacts within 1.17 times their covalent radii and 0.7 Å of both atoms' shortest: O–Zn 4.1 per nm² at 2.00–2.03 Å, Ag–O 4.1 per nm² at 2.38–2.41 Å", "structure": {"cell_A": [[4.765, 0.0, 0.0], [0.0, 10.117, 0.0], [0.0, 0.0, 60.48]], "symbols": "O Zn H H O O H H Zn O O Zn H H O O H H Zn O O Zn H H O O H H Zn O O Zn H H O O H H Zn O O Zn H H O O H H Zn O O Zn H H O O H H Zn O O Zn H H O O H H Zn O O Zn H H O O H H Zn O O Zn H H O O H H Zn O O Zn H H O O H H Zn O Ag Ag O O Ag Ag O O Si Si O O Ag Ag O O Ag Ag Ag Ag O O Ag Ag O O Si Si O O Ag Ag O O Ag Ag Ag Ag O O Ag Ag O O Si Si O O Ag Ag O O Ag Ag Ag Ag O O Ag Ag O O Si Si O O Ag Ag O O Ag Ag Ag Ag O O Ag Ag O O Si Si O O Ag Ag O O Ag Ag", "substrate_atoms": 100, "positions_from_the_learned_potential_A": [[4.11, 2.11, 7.39], [3.13, 0.79, 8.2], [3.63, 3.34, 8.07], [0.26, 2.0, 7.71], [3.25, 4.07, 8.71], [1.61, 1.56, 9.12], [4.59, 4.26, 9.71], [1.18, 0.88, 9.68], [2.03, 3.24, 10.0], [0.54, 4.45, 10.36], [2.92, 3.11, 11.74], [4.42, 4.32, 12.1], [3.55, 1.65, 12.33], [2.2, 3.23, 12.42], [3.9, 0.94, 12.93], [0.86, 3.47, 13.4], [2.56, 0.7, 13.91], [1.22, 4.18, 14.0], [0.34, 1.8, 14.23], [1.84, 0.58, 14.58], [4.22, 1.95, 15.96], [2.73, 0.73, 16.32], [3.6, 3.4, 16.55], [0.18, 1.83, 16.64], [3.25, 4.12, 17.15], [1.52, 1.59, 17.62], [4.59, 4.36, 18.13], [1.17, 0.88, 18.22], [2.04, 3.26, 18.45], [0.54, 4.48, 18.8], [2.93, 3.11, 20.18], [4.42, 4.33, 20.54], [3.55, 1.65, 20.77], [2.2, 3.23, 20.86], [3.9, 0.94, 21.37], [0.86, 3.47, 21.84], [2.54, 0.71, 22.38], [1.2, 4.17, 22.45], [0.33, 1.8, 22.67], [1.83, 0.59, 23.05], [4.18, 1.96, 24.38], [2.71, 0.73, 24.79], [3.5, 3.42, 25.02], [0.14, 1.91, 25.04], [3.18, 4.13, 25.63], [1.51, 1.69, 26.02], [4.57, 4.32, 26.58], [1.04, 0.93, 26.49], [2.0, 3.34, 26.98], [0.52, 4.59, 27.2], [4.11, 7.17, 7.39], [3.13, 5.85, 8.2], [3.63, 8.4, 8.07], [0.26, 7.06, 7.71], [3.25, 9.12, 8.71], [1.61, 6.62, 9.12], [4.59, 9.32, 9.71], [1.18, 5.93, 9.68], [2.03, 8.3, 10.0], [0.54, 9.51, 10.36], [2.92, 8.17, 11.74], [4.42, 9.38, 12.1], [3.55, 6.7, 12.33], [2.2, 8.29, 12.42], [3.9, 6.0, 12.93], [0.86, 8.53, 13.4], [2.56, 5.76, 13.91], [1.22, 9.24, 14.0], [0.34, 6.86, 14.23], [1.84, 5.63, 14.58], [4.22, 7.01, 15.96], [2.73, 5.79, 16.32], [3.6, 8.46, 16.55], [0.18, 6.89, 16.64], [3.25, 9.17, 17.15], [1.52, 6.64, 17.62], [4.59, 9.42, 18.13], [1.17, 5.93, 18.22], [2.04, 8.32, 18.45], [0.54, 9.54, 18.8], [2.93, 8.16, 20.18], [4.42, 9.38, 20.54], [3.55, 6.71, 20.77], [2.2, 8.29, 20.86], [3.9, 6.0, 21.37], [0.86, 8.53, 21.84], [2.54, 5.78, 22.38], [1.2, 9.23, 22.44], [0.32, 6.87, 22.68], [1.83, 5.66, 23.06], [4.21, 7.05, 24.42], [2.73, 5.82, 24.78], [3.48, 8.5, 25.15], [0.17, 6.93, 25.08], [3.09, 9.19, 25.73], [1.55, 6.67, 26.11], [4.43, 9.56, 26.68], [1.13, 5.9, 26.61], [1.8, 8.37, 27.0], [0.47, 9.71, 27.24], [1.64, 3.91, 53.08], [3.54, 8.97, 53.09], [2.07, 7.41, 52.71], [3.11, 2.34, 52.7], [3.43, 5.9, 52.31], [1.75, 0.84, 52.31], [4.66, 4.28, 51.9], [0.51, 9.33, 51.89], [1.34, 8.02, 51.38], [3.85, 2.96, 51.38], [0.37, 6.85, 50.78], [0.05, 1.8, 50.78], [1.55, 5.14, 50.15], [3.64, 0.08, 50.14], [2.87, 3.44, 50.14], [2.31, 8.5, 50.15], [4.0, 6.97, 49.04], [1.2, 1.91, 49.04], [1.2, 9.07, 48.38], [4.0, 4.01, 48.37], [2.3, 2.43, 47.31], [2.89, 7.5, 47.31], [3.6, 0.76, 47.23], [1.6, 5.83, 47.24], [0.01, 9.21, 46.63], [0.42, 4.15, 46.63], [1.37, 2.95, 46.07], [3.82, 8.01, 46.07], [0.42, 1.75, 45.51], [0.01, 6.81, 45.51], [1.6, 0.08, 44.91], [3.6, 5.14, 44.91], [2.89, 8.53, 44.83], [2.3, 3.48, 44.83], [3.99, 1.9, 43.77], [1.2, 6.96, 43.77], [1.2, 4.02, 43.08], [4.0, 9.07, 43.08], [2.3, 7.49, 42.02], [2.89, 2.44, 42.02], [3.6, 5.82, 41.94], [1.6, 0.77, 41.95], [0.01, 4.15, 41.34], [0.42, 9.21, 41.34], [1.37, 8.01, 40.78], [3.82, 2.95, 40.78], [0.42, 6.81, 40.22], [0.01, 1.75, 40.22], [1.6, 5.14, 39.62], [3.6, 0.08, 39.62], [2.89, 3.47, 39.54], [2.3, 8.53, 39.54], [3.99, 6.96, 38.48], [1.2, 1.9, 38.48], [1.2, 9.07, 37.79], [4.0, 4.01, 37.79], [2.3, 2.43, 36.72], [2.89, 7.5, 36.72], [3.6, 0.76, 36.65], [1.6, 5.83, 36.65], [0.01, 9.21, 36.04], [0.42, 4.15, 36.05], [1.37, 2.95, 35.49], [3.82, 8.01, 35.48], [0.42, 1.75, 34.92], [0.01, 6.81, 34.93], [1.6, 0.08, 34.32], [3.6, 5.14, 34.32], [2.89, 8.53, 34.24], [2.3, 3.48, 34.24], [3.91, 1.85, 33.2], [1.28, 6.89, 33.23], [1.09, 3.97, 32.5], [4.1, 9.02, 32.49], [2.49, 7.39, 31.51], [2.69, 2.42, 31.47], [3.64, 5.63, 31.48], [1.68, 0.59, 31.47], [4.64, 3.91, 30.69], [0.65, 9.02, 30.74], [1.51, 7.73, 30.24], [3.67, 2.71, 30.19], [0.49, 6.55, 29.89], [4.53, 1.41, 29.86], [1.68, 4.83, 29.52], [3.66, 9.68, 29.32], [2.83, 3.16, 28.83], [2.41, 8.01, 28.87], [3.76, 6.11, 28.21], [1.59, 1.15, 28.67]], "relaxed_positions_A": [[4.11, 2.11, 7.39], [3.13, 0.79, 8.2], [3.63, 3.34, 8.07], [0.26, 2.0, 7.71], [3.25, 4.07, 8.71], [1.61, 1.56, 9.12], [4.59, 4.26, 9.71], [1.18, 0.88, 9.68], [2.03, 3.24, 10.0], [0.54, 4.45, 10.36], [2.92, 3.11, 11.74], [4.42, 4.32, 12.1], [3.55, 1.65, 12.33], [2.2, 3.23, 12.42], [3.9, 0.94, 12.93], [0.86, 3.47, 13.4], [2.56, 0.7, 13.91], [1.22, 4.18, 14.0], [0.34, 1.8, 14.23], [1.84, 0.58, 14.58], [4.22, 1.95, 15.96], [2.73, 0.73, 16.32], [3.6, 3.4, 16.55], [0.18, 1.83, 16.64], [3.25, 4.12, 17.15], [1.52, 1.59, 17.62], [4.59, 4.36, 18.13], [1.17, 0.88, 18.22], [2.04, 3.26, 18.45], [0.54, 4.48, 18.8], [2.93, 3.11, 20.18], [4.42, 4.33, 20.54], [3.55, 1.65, 20.77], [2.2, 3.23, 20.86], [3.9, 0.94, 21.37], [0.86, 3.47, 21.84], [2.55, 0.71, 22.39], [1.2, 4.17, 22.44], [0.34, 1.8, 22.66], [1.83, 0.59, 23.06], [4.18, 1.96, 24.38], [2.71, 0.73, 24.79], [3.5, 3.4, 25.02], [0.15, 1.91, 25.04], [3.17, 4.12, 25.62], [1.52, 1.69, 26.04], [4.56, 4.3, 26.57], [1.04, 0.93, 26.49], [2.0, 3.34, 26.98], [0.51, 4.58, 27.2], [4.11, 7.17, 7.39], [3.13, 5.85, 8.2], [3.63, 8.4, 8.07], [0.26, 7.06, 7.71], [3.25, 9.12, 8.71], [1.61, 6.62, 9.12], [4.59, 9.32, 9.71], [1.18, 5.93, 9.68], [2.03, 8.3, 10.0], [0.54, 9.51, 10.36], [2.92, 8.17, 11.74], [4.42, 9.38, 12.1], [3.55, 6.7, 12.33], [2.2, 8.29, 12.42], [3.9, 6.0, 12.93], [0.86, 8.53, 13.4], [2.56, 5.76, 13.91], [1.22, 9.24, 14.0], [0.34, 6.86, 14.23], [1.84, 5.63, 14.58], [4.22, 7.01, 15.96], [2.73, 5.79, 16.32], [3.6, 8.46, 16.55], [0.18, 6.89, 16.64], [3.25, 9.17, 17.15], [1.52, 6.64, 17.62], [4.59, 9.42, 18.13], [1.17, 5.93, 18.22], [2.04, 8.32, 18.45], [0.54, 9.54, 18.8], [2.93, 8.16, 20.18], [4.42, 9.38, 20.54], [3.55, 6.71, 20.77], [2.2, 8.29, 20.86], [3.9, 6.0, 21.37], [0.86, 8.53, 21.84], [2.54, 5.78, 22.38], [1.21, 9.24, 22.44], [0.33, 6.87, 22.68], [1.83, 5.66, 23.06], [4.22, 7.04, 24.42], [2.74, 5.82, 24.78], [3.47, 8.49, 25.15], [0.18, 6.93, 25.08], [3.07, 9.18, 25.72], [1.57, 6.66, 26.11], [4.41, 9.55, 26.67], [1.14, 5.89, 26.61], [1.78, 8.36, 27.0], [0.45, 9.7, 27.23], [1.63, 3.9, 53.08], [3.54, 8.97, 53.09], [2.07, 7.4, 52.71], [3.1, 2.34, 52.7], [3.43, 5.9, 52.31], [1.74, 0.84, 52.31], [4.66, 4.27, 51.9], [0.5, 9.33, 51.89], [1.33, 8.02, 51.38], [3.84, 2.96, 51.38], [0.37, 6.85, 50.78], [0.05, 1.8, 50.78], [1.55, 5.13, 50.15], [3.63, 0.08, 50.14], [2.87, 3.44, 50.14], [2.31, 8.5, 50.14], [3.99, 6.96, 49.03], [1.19, 1.9, 49.04], [1.19, 9.07, 48.37], [3.99, 4.01, 48.37], [2.3, 2.43, 47.31], [2.89, 7.49, 47.31], [3.59, 0.76, 47.23], [1.59, 5.82, 47.24], [0.01, 9.21, 46.63], [0.41, 4.15, 46.63], [1.37, 2.95, 46.07], [3.82, 8.01, 46.07], [0.41, 1.75, 45.51], [0.0, 6.81, 45.51], [1.59, 0.08, 44.91], [3.59, 5.13, 44.91], [2.89, 8.53, 44.83], [2.29, 3.47, 44.83], [3.99, 1.9, 43.77], [1.2, 6.95, 43.77], [1.19, 4.01, 43.08], [3.99, 9.06, 43.08], [2.3, 7.49, 42.02], [2.89, 2.43, 42.02], [3.59, 5.82, 41.94], [1.59, 0.77, 41.94], [0.01, 4.15, 41.33], [0.41, 9.21, 41.34], [1.37, 8.01, 40.78], [3.82, 2.95, 40.78], [0.41, 6.81, 40.21], [0.0, 1.75, 40.22], [1.59, 5.14, 39.61], [3.59, 0.08, 39.62], [2.89, 3.47, 39.53], [2.29, 8.53, 39.53], [3.99, 6.96, 38.47], [1.2, 1.89, 38.48], [1.19, 9.07, 37.79], [3.99, 4.01, 37.79], [2.3, 2.43, 36.72], [2.89, 7.49, 36.72], [3.59, 0.76, 36.65], [1.59, 5.82, 36.65], [0.01, 9.21, 36.04], [0.41, 4.15, 36.04], [1.37, 2.95, 35.48], [3.82, 8.01, 35.48], [0.41, 1.75, 34.92], [0.0, 6.81, 34.92], [1.59, 0.08, 34.32], [3.59, 5.13, 34.32], [2.89, 8.53, 34.24], [2.29, 3.47, 34.24], [3.9, 1.84, 33.2], [1.28, 6.88, 33.23], [1.11, 3.99, 32.49], [4.08, 9.04, 32.47], [2.48, 7.4, 31.51], [2.69, 2.43, 31.47], [3.65, 5.64, 31.49], [1.65, 0.61, 31.49], [4.65, 3.92, 30.7], [0.65, 9.03, 30.74], [1.51, 7.74, 30.24], [3.67, 2.73, 30.18], [0.48, 6.56, 29.88], [4.53, 1.42, 29.84], [1.66, 4.85, 29.51], [3.69, 9.67, 29.3], [2.83, 3.19, 28.83], [2.41, 8.03, 28.87], [3.75, 6.11, 28.21], [1.61, 1.11, 28.68]], "largest_force_eV_per_A": 0.026}, "notes_on_the_results": {"warnings": ["The calculated cell of Ag₄SiO₄ differs in shape from its measured one by over 5%, so the fit and the strains may not be the real crystal's."]}, "run_times": ["structure search with the learned potential PET-MAD and D3 (190 atoms): 882 s on 16 vCPUs (AMD EPYC).", "r²SCAN+rVV10 potentials and edges of a bulk crystal in our DFT code, 2 runs (18 to 20 atoms): 7 to 8 s each on 16 vCPUs (AMD EPYC).", "HSE06 band edges of a bulk crystal in our DFT code, 2 runs (18 to 20 atoms): 10 to 19 s each on 16 vCPUs (AMD EPYC).", "r²SCAN+rVV10 relaxation of a slab in our DFT code, 3 runs (90 to 190 atoms): 92 to 329 s each on 16 vCPUs (AMD EPYC).", "r²SCAN+rVV10 single point of a slab in our DFT code, 3 runs (90 to 190 atoms): 26 to 169 s each on 16 vCPUs (AMD EPYC)."]}